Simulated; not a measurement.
{"formula": "Ge3N4", "space_group": "Fd-3m", "property": "the elastic constants, and the bulk, shear and Young's moduli", "method": {"name": "small strains, starting from the crystal as relaxed in rev-vdW-DF2", "program": "VASP 6.6.1", "run_in": "rev-vdW-DF2", "as_run": ["VASP strained the relaxed crystal, in rev-vdW-DF2."], "in_general": "The cell is strained slightly along each independent direction, its atoms are relaxed, and the elastic constants are read from the stresses, in the ground state's own method and magnetic order. The moduli are Hill's means for a dense polycrystal at 0 K. They say how a perfect crystal gives at first, and nothing of when it yields or breaks. Our DFT code, VASP or ABINIT gives the forces and stresses, and our own scripts fit the constants to them. Outside our DFT code they also relax the atoms, and they correct VASP's stress for its cutoff."}, "notes": ["VASP strained the relaxed crystal, in rev-vdW-DF2."], "values": {"bulk_modulus_in_GPa": 219, "shear_modulus_in_GPa": 162, "Young's_modulus_in_GPa": 390}, "structure": {"origin_choice": 2, "cell": {"a": 8.277}, "sites": [["Ge", "8a", 0.125, 0.125, 0.125], ["Ge", "16d", 0.5, 0.5, 0.5], ["N", "32e", 0.2582, 0.2582, 0.2582]], "relaxed_in": "rev-vdW-DF2", "starting_structure": "a calculated one from the Materials Project"}, "notes_on_the_results": {"notes": ["Elastic constants in GPa (atoms relaxed under strains of about 1%): C₁₁ = 358, C₁₂ = 149, C₄₄ = 218.", "A polycrystal, by Hill's mean: bulk modulus 219 GPa, shear modulus 162 GPa, Young's modulus 390 GPa, Poisson's ratio 0.20."]}, "run_times": {"this_calculation": ["The learned potential PET-OMat, finite-difference Hessian to precondition DFT's relaxation, 2 runs (14 atoms): 9 to 10 s each on 4 vCPUs (AMD EPYC).", "VASP, rev-vdW-DF2 relaxation in a fixed cell for the elastic constants, 2 runs (14 atoms, 5×5×5 k-mesh): 93 s (2 steps) and 3.1 min (3 steps) on 16 vCPUs (AMD EPYC).", "Together these used 76 vCPU-minutes."]}}